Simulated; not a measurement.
{"title": "Electromigration: the electrons' wind on Al as it jumps into a vacancy of Al3V", "method": "Plane-wave PAW DFT, at 570 eV with a Fermi–Dirac smearing of 0.1 eV and no spin–orbit coupling, in a cell of 128 sites at the cold lattice. r²SCAN relaxed this named jump's ends, from shaken starts, and its path, by a nudged elastic band of five images that also tried three routes to the side, and searched its start and top for lower electronic states. Other routes through the crystal weren't searched here. On a spline through that band, and with no further relaxation, 9 images gave self-consistent Hamiltonians on 4×4×4 k-points, which the program projected on s, p and d orbitals on 2×2×2. The highest energy is that of a parabola through the top three. The wind is from our own script, and not from that program. It sets each Hamiltonian into the infinite crystal, solves for the scattered waves at the Fermi level (broadened by 0.06 eV) to all orders, fills them as a current would with one relaxation time for all, and sums their work on the atom and its yielding neighbours. Between images it interpolates the Hamiltonians by a cubic, and takes more points of that wherever the force peaks. PBEsol, RPBE and LAK take the same path, scaled to each one's own volume of the crystal, and start from the same spin state. This is a jump in the bulk, whereas atoms in a thin line mostly move along its boundaries and faces. LAK's energies aren't given.", "our tests": "From cells of 64 sites to ones of 108 or 125, r²SCAN's K changed by 1 to 11% for the own atoms of Al, Cu and Mo, by 9 µΩ·cm (over half of a value near zero) for Rh's, and by 40% for Ni in NiAl. From about 100 sites to twice as many, it changed by 7% for that jump and by 4% for one of Al in CuAl2. Twice as many images changed it by 2% or less for Mn in Cu and Nb in Al3Nb, by 3 and 12 µΩ·cm (17% and nearly all, of values near zero) for Ir in IrAl and Rh in RhSi, and by 6 to 48% for Co in Cu, Rh, Ir, W and Co2Si, whose electronic state seems to switch on the way. A band of 11 images changed it by at most 5% in five crooked jumps, and twice the broadening raised Mo's by 11%. On unrelaxed jumps in PBEsol, a rough second route through the program's own linear response gave the force at the top within about 15% in Cu and Al and 35% in Mo. The single relaxation time is untested, and matters most where electrons and holes nearly cancel.", "lab check": "This method missed its lab check. Against 14 firmly measured effective charges times resistivities, nearly all in noble or simple metals, the main method had the wrong sign in 1 (sodium, whose cold cell distorted), and erred by a factor of 1.7 on average, with a wrong sign counted as tenfold. Against 14 less certain ones it had the wrong sign in 4, and the factor was 3.3. In transition metals its sign was wrong in 3 of 4. Most measurements include the direct force, and laboratories differ severalfold. We found none for Ru, Mo, Rh, Ir, W or a compound.", "host": {"formula": "Al3V", "structure": "D022", "space group": "I4/mmm (139)", "a, b and c in r²SCAN, Å": [3.745, 3.745, 8.241]}, "jump": {"sites": "from the Al site 2b to the Al site 4d", "length, Å": 2.78, "in units of a, b and c": [-0.5, 0.0, -0.25], "its path, in r²SCAN": "With its copies this jump leads through the whole crystal."}, "result": {"about": "K is the current's work over the whole jump, divided by the jump's length, the charge e and the current density. It's negative where the atom is pushed along the electrons' flow, towards the anode, and K over the metal's resistivity is the wind's part of this jump's effective charge Z*. The field's direct force isn't in it. An element's measured Z* combines all the jumps that carry it through the crystal, and a solute's also has the flow of vacancies around it.", "the wind's coefficient K, in µΩ·cm, for a current along the jump": {"r²SCAN": -36, "PBEsol": -20, "RPBE": -24, "LAK": -43}, "K with the Fermi level 0.05 eV lower and higher, in r²SCAN": [-93, 27], "direction": "The direction is uncertain, as a value lies within 20 µΩ·cm of zero or changes sign with the Fermi level. K's real sign may be the opposite, since this method often had the wrong sign against the few, uncertain measurements in transition metals. This record's doubts may reach the sign too.", "K for other currents, over the jump's length in their direction, in r²SCAN": {"along c": -41, "across c": -29}, "the size of its mean force at 10 MA/cm², in r²SCAN, eV/µm": 0.036, "the highest energy over the start, with no current, eV": {"r²SCAN": 1.01, "PBEsol": 0.91, "RPBE": 0.84}, "rates": {"about": "The common logarithm of (kT/h) exp(−E/kT), per second, for this jump once the vacancy is there, with the highest energy as E. The prefactor is assumed, so it may be a power of ten or two off. In our tests, larger cells changed such barriers by up to 7%, or by up to about 2.5 powers of ten at 105 °C.", "105 °C": {"r²SCAN": -0.6, "PBEsol": 0.8, "RPBE": 1.7}, "400 °C": {"r²SCAN": 5.6, "PBEsol": 6.3, "RPBE": 6.9}}, "the highest energy over the end, for the jump back, eV": {"r²SCAN": 1.25, "PBEsol": 1.11, "RPBE": 1.08}}, "along the path, in r²SCAN": {"the atom's progress along the jump at each image, Å": [0.06, 0.31, 0.64, 1.0, 1.36, 1.72, 2.09, 2.43, 2.7], "energy at each image, eV": [0.0, 0.13, 0.49, 0.88, 1.01, 0.79, 0.32, -0.08, -0.24], "K in each stretch between images, µΩ·cm": [56, 7, -24, -35, -51, -86, -87, -56], "its nearest atoms in r²SCAN, Å": {"at the start": ["2 V at 2.63", "2 Al at 2.68", "2 V at 2.69", "1 Al at 2.75", "2 Al at 2.80", "1 Al at 2.81", "1 Al at 2.84"], "at the top": ["2 Al at 2.45", "2 V at 2.50", "1 Al at 2.83"]}, "the whole defect's resistivity, µΩ·cm per at.%": {"by our script, with Ziman's formula, along the jump": {"at the start": 173.0, "at the middle image": 110.0}, "at the start, as a mean over directions": {"by that formula": 177.0, "by the program's own solver, in r²SCAN": 258.0}}}, "doubts": ["Some of these results are doubtful; see the notes after them."], "series": ["The electrons' wind on the host atoms in conductors for wiring"], "structures, in r²SCAN": {"crystal": {"primitive vectors, Å": [[-3.7451, 0.0, 0.0], [0.0, 3.7451, 0.0], [1.8725, -1.8725, -4.1206]], "atoms, Å": ["Al -1.8725 1.8725 0", "Al 0 1.8725 -2.0603", "Al -1.8725 0 -2.0603", "V 0 0 0"], "supercell, in primitive vectors": [[1, 1, -2], [1, -3, -2], [-3, -3, -2]]}, "the jump's two sites, Å": [[-1.8725, 1.8725, 0.0], [-3.7451, 1.8725, -2.0603]], "the atom and its nearest at the start, from its first site": ["Al -0.079 0 -0.01", "V -1.875 -1.924 0.07", "V -1.875 1.924 0.07", "Al -0.144 -1.73 -2.059", "Al -0.144 1.73 -2.059", "V 1.86 -1.861 0.01", "V 1.86 1.861 0.01", "Al -1.875 0 2.079", "Al -0.007 -1.876 2.07", "Al -0.007 1.876 2.07", "Al 1.843 0 -2.054", "Al 1.86 0 2.059", "Al -3.67 0 -0.01", "Al -0.006 3.737 -0.008", "Al -0.005 -3.737 -0.008", "Al 3.734 0 0.002", "V 0.005 0 4.135", "V 0.049 0 -4.189", "Al -3.605 -1.73 -2.059", "Al -3.605 1.73 -2.059"], "the atom and its nearest at the top, from its first site": ["Al -0.855 0 -1.004", "Al 0.009 -2.017 -2.098", "Al 0.009 2.017 -2.098", "V -1.915 -1.997 0.061", "V -1.916 1.997 0.061", "Al 1.792 0 -2.002", "Al -3.669 0 -0.021", "Al -1.834 0 2.017", "V 0.035 0 -4.098", "Al -3.634 1.767 -2.047", "Al -3.634 -1.767 -2.047", "V 1.871 -1.911 -0.01", "V 1.871 1.911 -0.01", "Al -0.008 -1.869 2", "Al -0.008 1.869 2", "Al -1.871 -1.811 -4.064", "Al -1.871 1.811 -4.064", "Al 0.001 3.768 0.013", "Al 0.001 -3.768 0.013", "Al 1.822 0 1.99"]}, "notes_on_the_results": {"doubts": ["Our script's resistivity of the defect at rest is 31% below that of the program's own solver, so either may be off in this cell.", "This crystal has few carriers, and our tests were in good metals, so K may be far off."]}, "run_times": ["r²SCAN relaxation of the perfect crystal (4 atoms): 13 s on 8 vCPUs (AMD EPYC).", "r²SCAN relaxations and nudged elastic band in the DFT code (127 atoms): 6,702 s on 16 vCPUs (Intel Xeon).", "r²SCAN single points along a jump, with their models in local orbitals, in the DFT code (127 atoms): 1,807 s on 32 vCPUs (AMD EPYC).", "PBEsol stresses of the perfect crystal, for its volume, in the DFT code (4 atoms): 15 s on 8 vCPUs (AMD EPYC).", "PBEsol single points along a jump, with their models in local orbitals, in the DFT code (127 atoms): 1,622 s on 32 vCPUs (AMD EPYC).", "RPBE stresses of the perfect crystal, for its volume, in the DFT code (4 atoms): 16 s on 8 vCPUs (AMD EPYC).", "RPBE single points along a jump, with their models in local orbitals, in the DFT code (127 atoms): 1,625 s on 32 vCPUs (AMD EPYC).", "LAK stresses of the perfect crystal, for its volume, in the DFT code (4 atoms): 20 s on 8 vCPUs (AMD EPYC).", "LAK single points along a jump, with their models in local orbitals, in the DFT code (127 atoms): 1,525 s on 32 vCPUs (AMD EPYC).", "r²SCAN residual resistivity in the DFT code (127 atoms): 887 s on 16 vCPUs (Intel Xeon)."]}